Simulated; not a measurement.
{"material": "P6₃/mmc Os(0001) on R-3m Pt₃Te₄(0001)", "family": "joints between two conductors", "design": {"substrate": "Pt3Te4", "film": "Os", "fit": 1}, "method": "One abrupt interface between two stoichiometric slabs in vacuum, at 0 K, with the film strained to the substrate. Indices are on the axes of each space group's standard setting. Each crystal was relaxed beforehand in r²SCAN+rVV10 in VASP. The learned potential PET-MAD ranked its faces and endings, and with D3 chose the arrangement, and but for magnetic metals and some other magnets set the film's thinning and inner displacements and each slab's far face, which DFT holds as they are. r²SCAN+rVV10 in our DFT code (PAW, 480 eV, dipole correction) relaxed up to 6 Å on each side of the interface, and the same atoms of each slab alone, for up to three pairs of endings. The values are those of the pair with the highest work of separation less the cost of its two cuts, which is the potential's less what the bare slabs gain in DFT.", "check_against_measurements": {"summary": "The works were compared with published values for 30 pairs. The 6 pairs of solid elements, whose values rest on estimated surface energies, were 0.27 J/m² off (root mean square), but the 24 of a metal on a carbide, nitride or boride, mostly measured as liquid drops and then raised by 28% (the median by which the solid metals' calculated surface energies exceed their liquids' measured surface tensions), were 1.3 J/m² too high on average, and their differences hardly beat predicting none (1.15 against 1.26 J/m²). The work functions of 41 faces, nearly all of elements, were 0.31 eV off, and 0.11 eV too low on average. Works between other compounds, and the distance, are unchecked. About a fifth of the library was added after this comparison: most of its magnets, ordered alloys and semimetals, every crystal of over 24 atoms, and those with Pr, Nd or a noble gas.", "properties": {"work of separation": {"bar": "missed, with an error in a change of 1.18 J/m², against a bar of 0.45 and 1.44 for predicting no change", "least_change_taken_as_resolved": "1.45 J/m²"}, "contact potential": {"bar": "missed, with an error in a change of 0.41 eV, against a bar of 0.30 and 0.82 for predicting no change", "least_change_taken_as_resolved": "0.45 eV"}}}, "warnings": ["Nothing tests how far the two crystals would react in time, or whether this interface could be grown. Other faces, endings or oxygen contents can give very different values."], "substrate": {"formula": "Pt3Te4", "space_group": "R-3m", "lattice_lengths_A": [3.997, 3.997, 36.232], "face": "(0001)", "cells_in_the_ending": 1, "outer_planes_before_relaxing": "Te, Pt at 1.2 Å, Pt at 2.7 Å", "on_the_relaxed_bare_face": "each element's outermost atom lies at a depth of 0.0 Å for Te and 1.2 Å for Pt", "bare_work_function_eV": 4.77}, "film": {"formula": "Os", "space_group": "P6_3/mmc", "lattice_lengths_A": [2.728, 2.728, 4.315], "face": "(0001)", "cells_in_the_ending": 1, "outer_planes_before_relaxing": "Os, Os at 2.2 Å", "note": "The lattice lengths are the unstrained crystal's, and the bare levels the strained film's.", "bare_work_function_eV": 5.52}, "fit": "9 cells of Os(0001) on 4 of Pt₃Te₄(0001), with [1-210] along [1-210], in 55.3 Å² and 82 atoms; the film is strained by −2.3% and −2.3% in the plane and +1.2% along its normal", "values": {"work_of_separation_J_per_m2": 1.96, "shortest_distance_across_A": 2.63, "contact_potential_eV": 0.76}, "standard_errors": {}, "definitions": {"work_of_separation_J_per_m2": "The energy to part the interface into two relaxed slabs, with the film still strained.", "shortest_distance_across_A": "The shortest distance between an atom of the substrate and one of the film.", "contact_potential_eV": "The film's work function less the substrate's, on the bare faces that join."}, "search": ["the learned potential PET-MAD, with D3's dispersion, relaxed 32 placings of 2 pairs of endings, and has a work of separation of 1.92 J/m² for this one", "Pt₃Te₄ ends, before relaxing and in one cell of its face, in Te, Pt at 1.2 Å, Pt at 2.7 Å", "Os ends, before relaxing and in one cell of its face, in Os, Os at 2.2 Å"], "other_endings": ["in the same DFT with Pt₃Te₄ ending in Te, Pt at 1.4 Å, Te at 2.8 Å, which ranks 0.14 J/m² behind: contact potential +0.86 eV and work of separation 1.81 J/m², with a bare work function of 4.66 eV for Pt₃Te₄ and Os–Te nearest across (its joined cell's furthest atom, of Te, moved 0.22 Å)"], "bonding": "shortest distance across 2.63 Å (Os–Te, the film's atom first); contacts within 1.17 times their covalent radii and 0.7 Å of both atoms' shortest: Os–Te 14.5 per nm² at 2.63–3.30 Å", "structure": {"cell_A": [[7.994, 0.0, 0.0], [-3.997, 6.923, 0.0], [0.0, 0.0, 35.84]], "symbols": "Te Pt Te Te Pt Pt Te Te Pt Te Te Pt Pt Te Te Pt Te Te Pt Pt Te Te Pt Te Te Pt Pt Te Os Os Os Os Os Os Os Os Os Os Os Os Os Os Os Os Os Os Os Os Os Os Os Os Os Os Os Os Os Os Os Os Os Os Os Os Os Os Os Os Os Os Os Os Os Os Os Os Os Os Os Os Os Os", "substrate_atoms": 28, "positions_from_the_learned_potential_A": [[-0.01, 2.3, 6.55], [1.99, 1.15, 7.96], [1.99, 3.46, 9.34], [0.02, 2.32, 12.06], [2.01, 1.16, 13.28], [7.98, 0.01, 14.7], [0.02, 2.32, 16.05], [-2.01, 5.76, 6.55], [-0.01, 4.61, 7.96], [-0.01, 6.92, 9.34], [-1.99, 5.77, 12.02], [0.01, 4.61, 13.29], [6.0, 3.44, 14.7], [-1.99, 5.77, 15.84], [3.99, 2.3, 6.55], [5.98, 1.15, 7.96], [5.98, 3.46, 9.34], [3.99, 2.31, 12.05], [6.0, 1.15, 13.27], [4.03, 0.01, 14.7], [3.99, 2.32, 16.05], [1.99, 5.76, 6.55], [3.99, 4.61, 7.96], [3.99, 6.92, 9.34], [2.0, 5.75, 12.06], [4.0, 4.61, 13.28], [2.01, 3.46, 14.76], [2.01, 5.75, 16.04], [3.34, 2.7, 29.29], [3.34, 1.17, 27.17], [3.34, 2.7, 24.97], [3.34, 1.16, 22.79], [3.34, 2.7, 20.58], [3.34, 1.16, 18.47], [4.67, 5.01, 29.29], [4.67, 3.47, 27.17], [4.67, 5.01, 24.97], [4.67, 3.47, 22.79], [4.68, 5.01, 20.59], [4.67, 3.47, 18.47], [2.0, 0.4, 29.29], [-1.99, 5.78, 27.17], [2.0, 0.39, 24.97], [-1.99, 5.78, 22.79], [2.01, 0.39, 20.59], [-1.99, 5.78, 18.44], [6.0, 2.7, 29.29], [6.0, 1.17, 27.17], [6.0, 2.7, 24.97], [6.0, 1.16, 22.8], [6.0, 2.71, 20.59], [6.0, 1.16, 18.52], [-0.66, 5.01, 29.29], [-0.66, 3.47, 27.17], [-0.66, 5.01, 24.97], [-0.66, 3.47, 22.79], [-0.66, 5.01, 20.59], [-0.66, 3.47, 18.47], [4.67, 0.4, 29.29], [0.67, 5.78, 27.17], [4.67, 0.39, 24.97], [0.67, 5.78, 22.8], [4.66, 0.39, 20.6], [0.68, 5.78, 18.47], [0.67, 2.7, 29.29], [0.67, 1.17, 27.17], [0.67, 2.7, 24.97], [0.67, 1.16, 22.79], [0.67, 2.7, 20.58], [0.67, 1.17, 18.47], [2.0, 5.01, 29.29], [2.0, 3.47, 27.17], [2.0, 5.01, 24.97], [2.0, 3.47, 22.79], [2.01, 5.01, 20.58], [2.01, 3.47, 18.5], [7.33, 0.4, 29.29], [3.34, 5.78, 27.17], [7.33, 0.39, 24.97], [3.34, 5.78, 22.79], [7.34, 0.39, 20.6], [3.33, 5.78, 18.47]], "relaxed_positions_A": [[-0.01, 2.3, 6.55], [1.99, 1.15, 7.96], [1.99, 3.46, 9.34], [0.03, 2.31, 12.07], [2.0, 1.14, 13.28], [7.97, 0.01, 14.69], [0.03, 2.31, 16.07], [-2.01, 5.76, 6.55], [-0.01, 4.61, 7.96], [-0.01, 6.92, 9.34], [-1.98, 5.76, 12.01], [0.01, 4.61, 13.27], [6.01, 3.44, 14.7], [-2.0, 5.77, 15.85], [3.99, 2.3, 6.55], [5.98, 1.15, 7.96], [5.98, 3.46, 9.34], [3.99, 2.31, 12.09], [6.0, 1.15, 13.26], [4.03, 0.0, 14.7], [3.99, 2.32, 16.1], [1.99, 5.76, 6.55], [3.99, 4.61, 7.96], [3.99, 6.92, 9.34], [2.02, 5.74, 12.07], [4.01, 4.62, 13.28], [2.01, 3.45, 14.76], [2.01, 5.75, 16.07], [3.35, 2.69, 29.31], [3.35, 1.15, 27.2], [3.35, 2.69, 24.99], [3.33, 1.16, 22.78], [3.35, 2.69, 20.58], [3.35, 1.15, 18.49], [4.69, 5.0, 29.31], [4.69, 3.46, 27.2], [4.69, 5.0, 24.99], [4.67, 3.47, 22.78], [4.68, 5.01, 20.61], [4.68, 3.46, 18.49], [2.02, 0.39, 29.31], [-1.98, 5.77, 27.2], [2.02, 0.38, 24.99], [-1.99, 5.78, 22.78], [2.01, 0.39, 20.61], [-1.99, 5.77, 18.47], [6.02, 2.69, 29.31], [6.02, 1.15, 27.2], [6.02, 2.69, 24.99], [6.0, 1.16, 22.78], [6.01, 2.7, 20.62], [6.0, 1.16, 18.53], [-0.64, 5.0, 29.31], [-0.64, 3.46, 27.2], [-0.64, 5.0, 24.99], [-0.66, 3.47, 22.77], [-0.66, 5.01, 20.61], [-0.65, 3.46, 18.5], [4.69, 0.39, 29.31], [0.69, 5.77, 27.2], [4.69, 0.38, 24.99], [0.67, 5.77, 22.77], [4.67, 0.39, 20.62], [0.68, 5.77, 18.5], [0.69, 2.69, 29.31], [0.69, 1.15, 27.2], [0.69, 2.69, 24.99], [0.67, 1.16, 22.77], [0.68, 2.69, 20.58], [0.67, 1.16, 18.49], [2.02, 5.0, 29.31], [2.02, 3.46, 27.2], [2.02, 5.0, 24.99], [2.0, 3.47, 22.76], [2.01, 5.0, 20.58], [2.02, 3.46, 18.48], [7.35, 0.39, 29.31], [3.35, 5.77, 27.2], [7.35, 0.38, 24.99], [3.33, 5.77, 22.77], [7.35, 0.38, 20.61], [3.34, 5.77, 18.49]], "largest_force_eV_per_A": 0.026}, "run_times": ["structure search with the learned potential PET-MAD and D3 (82 atoms): 131 s on 16 vCPUs (AMD EPYC).", "r²SCAN+rVV10 relaxation of a slab in our DFT code, 5 runs (28 to 82 atoms): 37 to 149 s each on 16 vCPUs (AMD EPYC, Intel Xeon).", "r²SCAN+rVV10 single point of a slab in our DFT code, 5 runs (28 to 82 atoms): 38 to 338 s each on 16 vCPUs (AMD EPYC, Intel Xeon)."]}